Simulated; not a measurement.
{"formula": "Ni5Pt6Ga", "space_group": "Immm", "property": "electric field gradients and quadrupole couplings", "method": {"name": "r²SCAN", "program": "our DFT code", "known_error": "These runs use our DFT code's usual PAW data, as the ground state did."}, "notes": ["The gradients are for atoms at rest. Vzz is the tensor's principal value of largest size. A coupling is the size of eQVzz/h, for the isotope's tabulated quadrupole moment Q (Stone, IAEA, INDC(NDS)-0833, 2021). A site's number counts its element's sites in the structure's order.", "Spin–orbit coupling is left out, which can move the gradients at and beside Pt. In our tests it moved some heavy elements' by next to nothing, and Bi's in Bi₂Se₃ by over half.", "The gradients are those of the magnetic state, whose order, uneven filling of the orbitals or slight distortion can give a site a gradient or an asymmetry that the structure's symmetry forbids. Where it makes a site's atoms differ, the largest is given. An NQR line leaves out the hyperfine field of that order, which would split it.", "The remaining notes are on the crystal's structure and ground state.", "r²SCAN can give a metal moments that are too large, or that the real one lacks, and can choose the wrong order."], "caution": "Some of these results are doubtful; see the notes after them.", "values": {"sites": {"Ni1": {"Vzz_1e21_V_per_m2": -6.37, "asymmetry": 0.56, "isotope": "61Ni", "quadrupole_coupling_size_MHz": 25.0, "highest_NQR_line_MHz": 13.1}, "Ni2": {"Vzz_1e21_V_per_m2": 4.18, "asymmetry": 0.6, "isotope": "61Ni", "quadrupole_coupling_size_MHz": 16.4, "highest_NQR_line_MHz": 8.67}, "Ni3": {"Vzz_1e21_V_per_m2": 2.9, "asymmetry": 0.09, "isotope": "61Ni", "quadrupole_coupling_size_MHz": 11.4, "highest_NQR_line_MHz": 5.69}, "Pt1": {"Vzz_1e21_V_per_m2": 10.5, "asymmetry": 0.87, "Vzz_axis": "along b"}, "Pt2": {"Vzz_1e21_V_per_m2": 9.08, "asymmetry": 0.41, "Vzz_axis": "at 34° to its shortest bond (to Ni)"}, "Ga": {"Vzz_1e21_V_per_m2": -2.35, "asymmetry": 0.28, "isotope": "69Ga", "quadrupole_coupling_size_MHz": 9.72, "highest_NQR_line_MHz": 4.92}}}, "structure": {"cell": {"a": 3.879, "b": 7.114, "c": 11.605}, "sites": [["Ni", "2a", 0, 0, 0], ["Ni", "4i", 0, 0, 0.3307], ["Ni", "4j", 0.5, 0, 0.1666], ["Pt", "4h", 0, 0.2529, 0.5], ["Pt", "8l", 0, 0.2494, 0.1675], ["Ga", "2d", 0.5, 0, 0.5]], "relaxed_in": "r²SCAN", "starting_structure": "a calculated one from the Alexandria database"}, "ground_state": {"method": "r²SCAN", "program": "our DFT code", "energy_above_hull_meV_per_atom": 7, "magnetic_order": "ferromagnetic"}, "repeats": [{"of": "a calculation of field gradients", "report": ["Electric field gradients at Pt, by VASP in r²SCAN, for the crystal at rest. Vzz is the tensor's principal value of largest size, in 10²¹ V/m², and η its asymmetry. Every atom is held where it was in our DFT code's calculation of the field gradients.", "Pt1: Vzz = +14.3 along b and η = 0.62.", "Pt2: Vzz = +12.9 at 39° to its shortest bond (to Ni) and η = 0.32.", "Of these sites Pt1 counts, since its gradient is the largest.", "Vzz at other sites: Ni1 −5.58, Ni2 +3.47, Ni3 +2.40, Ga −2.21.", "Spin–orbit coupling is left out, which can move the gradients at and beside Pt.", "The number of sites follows from the structure, which the repeat holds, so it isn't checked.", "In our repeats of about 150 crystals, VASP's gradients of over 10²¹ V/m² at Os to Hg differed in size from those of our DFT code by a median 19%, and were the larger four times in five."]}], "notes_on_the_results": {"notes": ["By Löwdin's projections in our DFT code, Pt1's d orbitals hold 9.03 electrons, and dxy + dx²−y² − (dxz + dyz)/2 − dz² is −0.07, with z along the axis of Vzz; Pt2's d orbitals hold 9.03 electrons, and dxy + dx²−y² − (dxz + dyz)/2 − dz² is −0.07, with z along the axis of Vzz. These counts move charge from anions to cations, so they compare only between sites with like neighbours, and to about 0.03 electron. A positive imbalance makes Vzz more positive, but uneven p orbitals, which aren't counted, often outweigh it.", "The gradient at Pt1 and Pt2 is what is left of large parts that cancel.", "The gradient at Ni1, Ni2 and Ni3 is less sure than the known error says. In our repeats of gradients over 0.3 × 10²¹ V/m² that passed our other checks, our DFT code's and VASP's sizes differed by over a quarter at 17 of 48 sites of Ni, against 4% of the sites of most other elements.", "At Ni1, Ni2, Ni3 and Ga, a coarser mesh of k-points may change the gradient by up to a quarter, or by 0.04 × 10²¹ V/m² where it is small.", "We haven't compared a gradient at Pt1 and Pt2 with measurement, so the known error doesn't cover it.", "Where the asymmetry is near 1, Vzz's sign and axis say little."]}, "run_times": {"this_property": ["Our DFT code, r²SCAN single point with electric field gradients, 3 runs (12 atoms, 1,152 k-points, spin-polarised): 78 to 99 s each on 16 vCPUs (Intel Xeon), summing to 4.3 min.", "Our DFT code, r²SCAN search for the lowest filling of the orbitals with electric field gradients (12 atoms, 1,152 k-points, spin-polarised): 6.8 min on 16 vCPUs (Intel Xeon).", "Our DFT code, r²SCAN single point with electric field gradients on a coarser k-mesh as a check (12 atoms, 540 k-points, spin-polarised): 3.0 min on 4 vCPUs (Intel Xeon).", "Our DFT code, r²SCAN single point (12 atoms, 540 k-points, spin-polarised): 43 s on 16 vCPUs (AMD EPYC).", "Together these used 3.3 vCPU-hours."]}}